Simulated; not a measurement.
{"formula": "PrFe4P12", "space_group": "Im-3", "property": "the elastic constants, and the bulk, shear and Young's moduli", "method": {"name": "small strains, starting from the crystal as relaxed in r²SCAN+rVV10", "program": "our DFT code", "run_in": "r²SCAN+rVV10", "as_run": ["Our DFT code strained the relaxed crystal, in r²SCAN+rVV10."], "in_general": "The cell is strained slightly along each independent direction, its atoms are relaxed, and the elastic constants are read from the stresses, in the ground state's own method and magnetic order. The moduli are Hill's means for a dense polycrystal at 0 K. They say how a perfect crystal gives at first, and nothing of when it yields or breaks. Our DFT code, VASP or ABINIT gives the forces and stresses, and our own scripts fit the constants to them. Outside our DFT code they also relax the atoms, and they correct VASP's stress for its cutoff.", "caveats": ["Our PAW files hold the 4f electrons of Pr in the core, as those of a trivalent ion, so its 4f moments and levels are left out unless a method treats that shell by name."]}, "notes": ["Our DFT code strained the relaxed crystal, in r²SCAN+rVV10."], "values": {"bulk_modulus_in_GPa": 169, "shear_modulus_in_GPa": 131, "Young's_modulus_in_GPa": 313}, "structure": {"cell": {"a": 7.781}, "sites": [["Pr", "2a", 0, 0, 0], ["Fe", "8c", 0.25, 0.25, 0.25], ["P", "24g", 0, 0.1512, 0.3536]], "relaxed_in": "r²SCAN+rVV10", "starting_structure": "a measured one from the Crystallography Open Database"}, "notes_on_the_results": {"notes": ["Elastic constants in GPa (atoms relaxed under strains of about 2%): C₁₁ = 355, C₁₂ = 75.4, C₄₄ = 126.", "A polycrystal, by Hill's mean: bulk modulus 169 GPa, shear modulus 131 GPa, Young's modulus 313 GPa, Poisson's ratio 0.19."]}, "run_times": {"this_calculation": ["Our DFT code, r²SCAN+rVV10 relaxation in a fixed cell for the elastic constants, 2 runs (17 atoms, 10×10×10 k-mesh): 3.1 min (5 steps) and 8.0 min (4 steps) on 16 vCPUs."]}}